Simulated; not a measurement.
{"formula": "Sr2NiUO6", "space_group": "P2_1/c", "property": "magnetic ground state among collinear orders", "method": {"name": "r²SCAN+U (U = 2.4 eV on Ni and 1 eV on uranium)", "program": "dft", "known_error": "On oxides and halides with a U in our tests, it told rightly whether a magnet has a net moment or is an antiferromagnet in 158 of 184, missed measured ordered moments by 0.3 μB on average, and gave an order to 10 of 11 that really have none."}, "notes": ["The moments are spins alone, and a site's is that within a sphere whose radius is about 0.4 of its atom's shortest bond.", "The values with spin–orbit coupling rest on a further run, with no atom moved and the spins started along c. All the others leave it out.", "In our tests on oxides of divalent Mn or Ni, the gap in r²SCAN with a U was mostly too narrow, by up to 1.8 eV.", "With spin–orbit coupling a gap in r²SCAN+U is usually too narrow, so it needn't be nearer the real one than the gap without."], "caution": "Some of these results are doubtful; see the notes after them.", "structure": {"cell": {"a": 5.776, "b": 5.791, "c": 9.968, "beta": 125.13}, "sites": [["Sr", "4e", 0.2412, 0.0319, 0.7482], ["Ni", "2a", 0, 0, 0], ["U", "2d", 0.5, 0, 0.5], ["O", "4e", 0.1795, 0.2144, 0.4638], ["O", "4e", 0.2472, 0.7165, 0.4616], ["O", "4e", 0.322, 0.0157, 0.2504]], "relaxed_in": "r²SCAN+U (U = 2.4 eV on Ni and 1 eV on uranium)", "starting_structure": "a calculated one from the Materials Project"}, "values": {"magnetic_order": "antiferromagnetic", "kind_of_order_is_decided_in_this_method": true, "net_moment_μB_per_formula_unit": 0.0, "site_moments_μB": {"Ni": [1.69, -1.69], "U": [0.03, -0.03]}, "with_spin_orbit": {"sizes_of_spin_moments_μB": {"Ni": 1.69}}, "without_it_on_the_same_k_points": {"sizes_of_spin_moments_μB": {"Ni": 1.69}}, "list_of_orders": [{"order": "the ground state's order (spins opposed in 2/3 of the Ni–Ni pairs at 5.78 Å)", "energy_meV_per_magnetic_atom": -0.7}, {"order": "parallel spins", "energy_meV_per_magnetic_atom": 0}, {"order": "spins opposed in 1/3 of the Ni–Ni pairs at 5.78 Å", "energy_meV_per_magnetic_atom": 1.8}, {"order": "spins opposed in 7/12 of the Ni–Ni pairs at 5.78 Å", "energy_meV_per_magnetic_atom": 2.4}]}, "ground_state": {"method": "r²SCAN+U", "program": "dft", "energy_above_hull_meV_per_atom": 23}, "notes_on_the_results": {"notes": ["By their coarse meshes of k-points, the list's energies can be several meV off.", "Spins are opposed in 2/3 of the Ni–Ni pairs at 5.78 Å and in none at 8.15 Å. The spins form alternating (001) layers, 4.1 Å apart.", "This is the lowest state found from ten collinear starts. The list's distances and energies, per Ni, are from rougher runs with fewer k-points, on the structure relaxed from parallel spins. With the full k-points, and relaxed only where that promised a gain, this state lies 0.6 meV per Ni below parallel spins. Relaxing this order promised next to no gain, so its structure is the one to which the parallel start relaxed. The list leaves out further states, from +3.4 up."]}}